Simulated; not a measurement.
{"material": "amorphous SiO₂/largely crystalline HfO₂ with an oxide layer of 75% Sr and 25% Al", "family": "dipole layers between amorphous silica and largely crystalline hafnia", "design": {"dopant": "Al", "codopant": "Sr", "share": 75}, "added_cations_1e14_per_cm2": {"Al": 1.81, "Sr": 5.44}, "method": "Learned potentials made this structure. NEP89 quenched the two films, and PET-MAD relaxed them, and then, with every mass set to 25 u, melted the middle of the stack at 5000 K, held it at 3200 K for 4.5 ps, cooled it to 1400 K in 9 ps and then to 100 K, and relaxed it. r²SCAN at 500 eV (PAW, Γ point, dipole correction) then relaxed it for up to 12 steps, towards 0.12 eV/Å. Atoms tagged 0 stayed where the potentials put them, and those tagged 2 moved as one body. The undoped stacks' and crystalline oxides' values were calculated beforehand in the DFT code, with the same PAW files. A threshold shift is the vacuum step of a blank, which is the same stack with a layer of HfO₂, less this stack's.", "check_against_measurements": "This method missed its check: for six elements, differences between mean shifts were 0.32 V off, where 0.25 was allowed and predicting no change gives 0.44. That supports a large change's direction, and not its size. The other quantities are unchecked. Measured with Al alone, in other stacks: +40 mV for each 10¹⁴/cm² (Suarez-Segovia et al., IEEE Electron Device Letters), and +0.12 V for 0.56 nm of its oxide (Zheng et al., IEEE Transactions on Electron Devices, 2022). Measured with Sr alone, in other stacks: the most negative of five caps of unknown dose (Kirsch et al., Applied Physics Letters, 2008), whose shifts were 0.25 to 0.6 V in size (Sivasubramani et al., VLSI Symposium 2007).", "limits": "There is no silicon channel, gate metal or fixed charge, and the layer was put at the interface by hand. The potentials have no explicit long-range electrostatics. PET-MAD's energies favour large dipoles more than r²SCAN's do, so it probably exaggerates differences between layers. The slab's free faces can set its gap. The melt's height is fixed by an assumed volume for each oxide, which the added thickness mostly repeats.", "note": "This is one small glass. Its step scatters from glass to glass by 0.6 to 1.2 V, depending on the layer, so only the mean of many is a prediction. A state's shares are as the DFT code divides it among the atoms, and another division would give other shares.", "zero_of_the_shifts": "The blank only adds HfO₂ to HfO₂, which should shift nothing, yet its vacuum step lies 0.26 ± 0.05 V from that of the stack with no layer, for an unknown cause. So the zero of these shifts is unsure by about that much, and those from the blank were mostly more negative than the measured ones.", "threshold_shift_of_all_cells_V": {"mean": -0.864, "standard_error": 0.083, "cells": 128, "mean_from_the_stack_with_no_layer": -0.599}, "r2SCAN": {"vacuum_step_hafnia_less_silica_eV": -0.624, "slab_gap_eV": 4.08, "highest_filled_state_shares": {"O": 0.96, "Si": 0.01, "Hf": 0.02, "Sr": 0.01, "Al": 0.0}, "lowest_empty_state_shares": {"O": 0.61, "Si": 0.13, "Hf": 0.02, "Sr": 0.24, "Al": 0.0}, "threshold_shift_V": -0.351, "largest_force_left_eV_per_angstrom": 0.082, "dopants": {"Al": {"effective_coordination_number": 4.39, "oxygen_bond_angstrom": 1.808, "share_of_its_oxygens_on_Si": 0.14, "share_of_its_oxygens_on_Hf": 0.86}, "Sr": {"effective_coordination_number": 5.09, "oxygen_bond_angstrom": 2.573, "share_of_its_oxygens_on_Si": 0.72, "share_of_its_oxygens_on_Hf": 0.44}}, "Si_O_Si_bridges": 40, "oxygens_on_one_Si": 16, "O_O_bonds": 0}, "structure_from_the_learned_potentials": {"cell_angstrom": [10.5, 10.5, 29.0], "elements": "O O O O O O Si O Si Si Si O O O O O Si Si Si O O O O O O Si Si Si O O O Si O O O O Si O O O O Si O O O O Si Si O O Si Si O O Si O O O O O Si Si Si Si O O O Si O O O Si O O Hf O O Hf O Hf O O O Hf O Hf O O O O Hf O Hf Hf Hf Hf O O O O O O Hf O O O Hf O Hf O O O O Hf O O Hf Hf O O O Hf O O Hf O Hf O O O Hf Hf O O O Hf Hf O O O O Hf O O Sr O Sr Al Sr O O Sr O O Sr O O Sr O Al O", "tags": "10111001101101000101001001100010000101111001000010001111001111100101010121112212222122111221211121121122211112112222121221122112211122122111222111111111111111111", "positions_angstrom": [[7.86, 2.351, 10.204], [5.072, 6.774, 6.516], [6.127, 4.304, 9.567], [7.903, 4.293, 11.88], [0.512, 8.259, 11.903], [7.881, 7.636, 6.178], [1.552, 8.604, 6.521], [4.98, 6.327, 10.496], [4.634, 5.046, 9.59], [4.148, 9.952, 6.353], [5.685, 4.087, 16.476], [3.638, 4.051, 10.404], [2.979, 3.093, 6.423], [3.049, 2.215, 12.173], [3.766, 5.393, 8.245], [9.77, 1.144, 8.61], [4.413, 2.364, 6.654], [4.651, 7.627, 11.418], [8.202, 1.289, 9.014], [3.606, 4.589, 12.958], [1.189, 4.68, 8.004], [5.832, 3.13, 6.346], [1.995, 10.397, 12.216], [2.469, 7.542, 7.385], [9.342, 5.638, 5.457], [1.581, 7.165, 11.241], [3.445, 0.612, 11.97], [9.357, 4.074, 5.904], [6.7, 7.83, 8.37], [0.802, 9.751, 7.384], [1.154, 6.77, 9.746], [0.252, 5.694, 8.865], [4.373, 0.968, 5.806], [9.897, 6.681, 7.865], [2.63, 5.498, 5.922], [8.024, 8.242, 10.727], [3.447, 0.871, 8.807], [6.014, 2.816, 15.546], [0.717, 9.878, 9.949], [4.955, 3.709, 17.918], [1.34, 5.765, 12.118], [7.42, 2.819, 6.626], [1.883, 1.278, 8.624], [9.631, 4.385, 15.993], [0.444, 3.66, 5.816], [4.423, 2.023, 8.242], [1.805, 4.212, 6.548], [0.62, 0.262, 8.624], [4.939, 7.407, 12.981], [3.784, 10.035, 7.946], [9.432, 7.019, 6.325], [6.34, 7.835, 6.792], [4.664, 0.208, 12.905], [9.93, 4.87, 9.959], [6.939, 8.76, 9.709], [3.037, 7.839, 11.257], [8.34, 2.939, 5.218], [7.462, 1.465, 7.559], [5.622, 3.054, 11.798], [3.778, 0.566, 10.352], [4.021, 3.459, 11.874], [6.885, 3.595, 10.85], [7.531, 8.242, 15.066], [3.541, 6.37, 6.97], [8.438, 3.956, 7.302], [7.434, 10.369, 9.484], [2.795, 9.296, 5.648], [2.132, 5.138, 13.464], [5.598, 9.187, 6.228], [9.87, 0.412, 11.934], [0.24, 7.899, 5.781], [0.571, 9.918, 11.578], [7.827, 3.154, 21.764], [4.839, 5.203, 15.603], [0.224, 6.508, 19.719], [9.609, 4.765, 20.125], [7.826, 10.155, 21.765], [3.988, 1.4, 22.261], [2.053, 4.949, 16.815], [1.323, 6.649, 23.356], [7.871, 1.402, 23.721], [10.355, 6.651, 21.962], [10.354, 3.151, 21.964], [0.713, 3.204, 19.909], [2.618, 4.9, 23.732], [1.323, 3.149, 23.357], [1.855, 7.009, 18.545], [4.239, 10.255, 17.917], [7.663, 2.855, 18.435], [7.87, 4.902, 23.719], [6.578, 3.149, 23.351], [4.38, 8.507, 20.082], [9.24, 4.9, 22.249], [0.978, 3.461, 16.228], [4.347, 6.994, 14.934], [3.281, 8.374, 18.146], [0.177, 1.4, 23.777], [10.414, 3.254, 18.07], [1.617, 5.03, 20.009], [5.431, 1.399, 23.782], [9.438, 1.464, 20.159], [4.178, 1.303, 20.004], [1.324, 10.149, 23.357], [0.176, 4.901, 23.778], [2.577, 6.653, 21.775], [6.66, 1.376, 20.114], [8.726, 4.559, 17.918], [1.975, 1.748, 16.618], [3.092, 5.06, 18.584], [10.353, 10.15, 21.966], [1.71, 9.748, 18.494], [7.084, 4.91, 16.754], [5.101, 10.15, 21.969], [6.577, 6.649, 23.35], [2.618, 1.403, 23.733], [5.43, 8.399, 23.782], [5.824, 6.716, 19.784], [9.241, 1.4, 22.249], [1.394, 1.279, 19.944], [2.576, 3.154, 21.774], [7.828, 6.654, 21.764], [0.137, 10.21, 19.729], [9.692, 6.353, 18.064], [2.618, 8.402, 23.731], [3.99, 8.4, 22.259], [10.003, 8.353, 20.207], [6.036, 3.345, 19.701], [5.43, 4.9, 23.782], [7.87, 8.401, 23.719], [8.16, 7.051, 14.131], [5.508, 10.293, 19.572], [2.725, 1.159, 18.408], [0.176, 8.399, 23.779], [5.101, 3.15, 21.969], [5.972, 7.985, 15.564], [6.578, 10.149, 23.351], [9.241, 8.4, 22.249], [2.381, 6.43, 14.375], [6.826, 0.114, 17.932], [6.991, 5.132, 19.455], [5.102, 6.649, 21.967], [3.988, 4.899, 22.261], [2.576, 10.156, 21.775], [4.508, 4.885, 20.199], [7.208, 10.36, 12.224], [3.22, 8.114, 16.2], [7.713, 4.626, 14.464], [7.878, 9.138, 17.897], [9.011, 6.534, 11.782], [9.172, 10.276, 18.391], [8.414, 8.335, 16.458], [10.398, 2.944, 11.276], [5.543, 8.807, 10.649], [2.518, 3.142, 18.808], [5.521, 0.397, 15.539], [1.218, 3.979, 14.127], [6.889, 8.322, 19.152], [0.584, 6.989, 16.161], [4.516, 6.639, 18.267], [8.066, 1.212, 18.95], [7.43, 9.73, 14.414]]}, "structure_after_r2SCAN": {"cell_angstrom": [10.5, 10.5, 29.0], "elements": "O O O O O O Si O Si Si Si O O O O O Si Si Si O O O O O O Si Si Si O O O Si O O O O Si O O O O Si O O O O Si Si O O Si Si O O Si O O O O O Si Si Si Si O O O Si O O O Si O O Hf O O Hf O Hf O O O Hf O Hf O O O O Hf O Hf Hf Hf Hf O O O O O O Hf O O O Hf O Hf O O O O Hf O O Hf Hf O O O Hf O O Hf O Hf O O O Hf Hf O O O Hf Hf O O O O Hf O O Sr O Sr Al Sr O O Sr O O Sr O O Sr O Al O", "tags": "10111001101101000101001001100010000101111001000010001111001111100101010121112212222122111221211121121122211112112222121221122112211122122111222111111111111111111", "positions_angstrom": [[7.832, 2.331, 10.202], [5.072, 6.774, 6.516], [6.15, 4.312, 9.518], [7.929, 4.331, 11.797], [0.548, 8.31, 11.884], [7.881, 7.636, 6.178], [1.552, 8.604, 6.521], [4.994, 6.342, 10.446], [4.656, 5.044, 9.564], [4.148, 9.952, 6.353], [5.668, 4.233, 16.247], [3.67, 4.035, 10.362], [2.979, 3.093, 6.423], [3.073, 2.243, 12.163], [3.766, 5.393, 8.245], [9.77, 1.144, 8.61], [4.413, 2.364, 6.654], [4.647, 7.677, 11.305], [8.202, 1.289, 9.014], [3.641, 4.642, 12.883], [1.189, 4.68, 8.004], [5.832, 3.13, 6.346], [2.021, 10.424, 12.224], [2.469, 7.542, 7.385], [9.342, 5.638, 5.457], [1.6, 7.249, 11.145], [3.459, 0.643, 11.961], [9.357, 4.074, 5.904], [6.7, 7.83, 8.37], [0.802, 9.751, 7.384], [1.101, 6.852, 9.676], [0.252, 5.694, 8.865], [4.373, 0.968, 5.806], [9.897, 6.681, 7.865], [2.63, 5.498, 5.922], [8.031, 8.29, 10.711], [3.447, 0.871, 8.807], [6.018, 2.985, 15.296], [0.73, 9.887, 9.95], [4.944, 3.84, 17.674], [1.417, 5.822, 11.958], [7.42, 2.819, 6.626], [1.883, 1.278, 8.624], [9.6, 4.512, 15.727], [0.444, 3.66, 5.816], [4.423, 2.023, 8.242], [1.805, 4.212, 6.548], [0.62, 0.262, 8.624], [4.935, 7.484, 12.86], [3.784, 10.035, 7.946], [9.432, 7.019, 6.325], [6.34, 7.835, 6.792], [4.695, 0.244, 12.867], [9.967, 4.858, 9.966], [6.951, 8.779, 9.68], [3.05, 7.926, 11.091], [8.34, 2.939, 5.218], [7.462, 1.465, 7.559], [5.65, 3.076, 11.765], [3.782, 0.582, 10.346], [4.05, 3.478, 11.843], [6.903, 3.608, 10.804], [7.568, 8.362, 14.9], [3.541, 6.37, 6.97], [8.438, 3.956, 7.302], [7.441, 10.372, 9.441], [2.795, 9.296, 5.648], [2.167, 5.228, 13.327], [5.598, 9.187, 6.228], [9.915, 0.487, 11.926], [0.24, 7.899, 5.781], [0.596, 9.97, 11.576], [7.833, 3.362, 21.453], [4.765, 5.333, 15.429], [0.228, 6.709, 19.423], [9.611, 4.963, 19.828], [7.833, 10.363, 21.454], [3.994, 1.608, 21.95], [1.988, 5.133, 16.54], [1.329, 6.857, 23.046], [7.877, 1.61, 23.411], [10.361, 6.859, 21.652], [10.36, 3.359, 21.654], [0.723, 3.404, 19.632], [2.624, 5.108, 23.422], [1.33, 3.357, 23.046], [1.85, 7.22, 18.248], [4.255, 10.456, 17.648], [7.644, 3.037, 18.16], [7.876, 5.11, 23.409], [6.584, 3.357, 23.04], [4.382, 8.705, 19.786], [9.247, 5.108, 21.938], [0.95, 3.599, 16.022], [4.348, 7.151, 14.802], [3.276, 8.582, 17.885], [0.183, 1.608, 23.466], [10.382, 3.404, 17.808], [1.621, 5.234, 19.704], [5.437, 1.607, 23.472], [9.448, 1.675, 19.862], [4.207, 1.538, 19.709], [1.33, 10.357, 23.046], [0.182, 5.109, 23.468], [2.583, 6.861, 21.464], [6.686, 1.554, 19.848], [8.712, 4.736, 17.666], [1.988, 1.896, 16.334], [3.082, 5.249, 18.28], [10.359, 10.358, 21.655], [1.721, 9.951, 18.225], [7.05, 5.085, 16.522], [5.108, 10.358, 21.659], [6.583, 6.857, 23.039], [2.624, 1.611, 23.423], [5.436, 8.607, 23.471], [5.816, 6.893, 19.491], [9.247, 1.608, 21.938], [1.41, 1.487, 19.662], [2.582, 3.362, 21.463], [7.834, 6.862, 21.453], [0.149, 10.424, 19.442], [9.71, 6.518, 17.773], [2.624, 8.61, 23.42], [3.996, 8.608, 21.949], [10.005, 8.562, 19.883], [6.036, 3.514, 19.45], [5.436, 5.108, 23.471], [7.876, 8.609, 23.408], [8.217, 7.189, 13.961], [5.527, 10.49, 19.303], [2.738, 1.358, 18.132], [0.182, 8.607, 23.468], [5.108, 3.358, 21.659], [6.023, 8.06, 15.398], [6.584, 10.357, 23.04], [9.247, 8.608, 21.938], [2.389, 6.542, 14.198], [6.843, 0.286, 17.671], [6.987, 5.317, 19.179], [5.108, 6.857, 21.657], [3.994, 5.107, 21.95], [2.582, 10.364, 21.464], [4.502, 5.093, 19.897], [7.196, 10.468, 12.112], [3.212, 8.362, 15.935], [7.698, 4.744, 14.274], [7.912, 9.319, 17.669], [9.068, 6.58, 11.701], [9.191, 10.497, 18.096], [8.479, 8.486, 16.263], [10.487, 3.059, 11.485], [5.54, 8.851, 10.557], [2.49, 3.341, 18.486], [5.51, 0.54, 15.377], [1.183, 4.062, 13.875], [6.894, 8.515, 18.9], [0.566, 7.206, 15.895], [4.511, 6.837, 17.961], [8.076, 1.408, 18.667], [7.441, 9.853, 14.268]]}, "run_times": ["melt and quench of 2 cells with the learned potential PET-MAD, 64 runs (161 atoms): 2,512 to 5,317 s each on 4 vCPUs (AMD EPYC, Intel Xeon).", "r²SCAN relaxation, 128 runs (161 atoms): 124 to 1,238 s each on 16 vCPUs (AMD EPYC, Intel Xeon).", "HSE06 single point, 4 runs (161 atoms): 548 to 778 s each on 16 vCPUs (AMD EPYC, Intel Xeon)."]}